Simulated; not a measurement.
{"formula": "RbSmO2", "space_group": "R-3m", "property": "point defect", "of": {"defect": "interstitial Sm"}, "method": {"name": "r²SCAN supercell at one k-point, searched from several starting structures in PBEsol, corrected for its size, and set against HSE06's band edges, with the 4f electrons of Sm held in the core, as many as Sm³⁺ has", "program": "VASP 6.6.1, with our DFT code for the band edges and the permittivity, and pydefect 0.10.1 for the correction", "known_error": "This sort of defect wasn't checked systematically, but donors' levels deeper than 0.1 eV were 0.4 eV from measured ones on average, and anion vacancies' 0.6 eV; any level at which the 4f shell of Sm gains or loses an electron is missing, and so is any charge that needs one; formation energies were 0.5 eV off for Schottky and Frenkel pairs, nearly all in halides, and a like calculation of neutral oxygen vacancies was 0.8 eV off."}, "notes": ["Charges from +3 to +1 were calculated, in a supercell of 48 atoms whose images lie 9.9 Å apart. There, at one mean-value k-point, away from Γ, VASP relaxed ten defect structures with PBEsol, and then, with r²SCAN, the best at each charge that the defect held. A relaxation stops, often at its first step in the second functional, once it is predicted to gain under 4 meV more in the first or 8 meV in the second, and that gain is counted. One that runs out of steps may have up to 50 meV left. The size correction (after Kumagai and Oba) uses a static permittivity of 10.3 to 19.0 by axis.", "Aligned by the mean electrostatic potential, HSE06's valence-band top lies 0.72 eV below r²SCAN's, and its conduction-band bottom 0.28 eV above r²SCAN's, whose gap is 3.93 eV with the supercell's settings. The 4f electrons of Sm are held in the core, so any band edge, level or trapping that they would bring is left out. Unless it is said below, a deep level stays put while those edges move, so its depth changes by that edge's shift.", "The remaining notes are on the crystal's structure and ground state.", "Sm is calculated as trivalent, with its 4f electrons held in the core, so their moment and levels are left out. Its PAW file is pslibrary's, regenerated with an added f projector that was set by agreement with VASP.", "Sm's empty 4f level may really lie below the conduction band, and narrow the gap.", "The gap in r²SCAN is usually too narrow, unless a real 4f level lies inside it."], "caution": "Some of these results are doubtful; see the notes after them.", "values": {"host_band_gap_eV": 4.93, "stable_charges": [3, 2, 1, 0], "further_charges_may_be_stable": true, "transition_levels": [{"charges": "+3/+2", "above_valence_band_eV": 3.93, "below_conduction_band_eV": 1.0}, {"charges": "+2/+1", "above_valence_band_eV": 4.25, "below_conduction_band_eV": 0.68}, {"charges": "+1/0", "above_valence_band_eV": null, "below_conduction_band_eV": null}], "formation_energy_with_fermi_level_at_valence_band_top_eV": {"+3": -3.87, "+2": 0.06, "+1": 4.31, "0": null}, "formation_energy_with_fermi_level_in_mid_gap_eV": 3.52, "growth_for_these_energies": {"favours_the_defect": "most", "chemical_potentials_from_elements_at_0_K_eV": {"Sm": -2.95}, "in_equilibrium_with": ["elemental Rb", "solid Sm₂O₃ from the Materials Project"]}, "opposite_growth": {"chemical_potentials_from_elements_at_0_K_eV": {"Sm": -8.1}, "in_equilibrium_with": ["O₂ gas at 1000 K and 1 bar", "solid Rb₂O₂ from the Materials Project"], "adds_to_formation_energy_eV": 5.15}, "unpaired_electrons_outside_4f_shells": {"+3": 0, "+2": 1, "+1": 2}, "capture_of_a_carrier": {"charge_before": 2, "captures": "hole", "zero_phonon_line_eV": 3.93, "relaxation_energy_eV": 1.0, "mean_phonon_energy_meV": 43, "huang_rhys_factor": 23.0, "classical_barrier_to_nonradiative_capture_eV": 2.16, "emission_peak_if_radiative_eV": 2.93, "emission_width_at_300_K_eV": 0.59}}, "structure": {"cell": {"a": 3.582, "c": 19.619}, "sites": [["Rb", "3a", 0, 0, 0], ["Sm", "3b", 0, 0, 0.5], ["O", "6c", 0, 0, 0.2267]], "relaxed_in": "r²SCAN", "starting_structure": "a measured one from the Crystallography Open Database"}, "ground_state": {"method": "r²SCAN", "program": "our DFT code", "energy_above_hull_meV_per_atom": 0, "magnetic_order_without_4f_moments": "none"}, "notes_on_the_results": {"notes": ["The level (+1/0) isn't given: a further electron may well be held like the one before it, but this method can't show how deeply. It isn't known whether the defect can turn negative.", "At a charge of +3, it has 4 O at 2.20 to 2.34 Å, and 3 Rb atoms have moved 0.7 Å away from it. At a charge of +2, with one unpaired electron and 34% of the atoms' spin on one Sm, it has 4 O at 2.25 to 2.42 Å, and 3 Rb atoms have moved 0.7 to 0.8 Å away from it. At a charge of +1, with two unpaired electrons and 35% of the atoms' spin on one Sm, it has 4 O at 2.34 to 2.48 Å, and 3 Rb atoms have moved 0.7 to 0.8 Å away from it.", "From its element at 0 K, whatever else that would form, it costs 2.95 eV less.", "At a charge of +2 the defect can capture a hole from the valence-band top, which frees 3.93 eV. The atoms then move, by 3.6 amu^½ Å in mass-weighted distance, and give 1.00 eV to phonons, so the emission peaks at 2.93 eV. Of that relaxation, 0.37 eV is the correction for the cell's size, mostly for the ions' polarisation beyond it. The motion and its forces are only those within the cell. By the forces that set off that motion, the phonons' mean energy is 43 meV, and so the Huang–Rhys factor is 23. That makes the band 0.49 eV wide at half its height in the cold, and 0.59 eV at 300 K. The two states' parabolas cross 2.2 eV up, which is the classical barrier to capture without light. Any error in HSE06's gap passes into these energies. Stiff modes rule the phonons' mean energy, so the Huang–Rhys factor is a lower bound. This isn't the light of a transition within Sm's own d or f shells, which wasn't calculated. The hole is taken from its band's edge, though by this method it first traps itself in this crystal, by 0.49 eV, which would lower the zero-phonon line by as much. In our tests in GaN, this method's emission peaks were 0.15 to 0.9 eV too low.", "These numbers aren't settled, and are only for information. With the Fermi level at the valence-band top, the formation energy came out at 9.20 eV or less at a charge of 0. A bound isn't a run's energy, but that of the next charge with a weakly bound carrier added.", "O₂ is taken as no richer than at 1000 K and 1 bar, and all else is at 0 K. With the Fermi level less than 1.29 eV above the valence-band top its energy is below zero, so it would form until it had pushed the Fermi level back.", "The size correction reaches 1.8 eV, so the energy at a charge of +3 is less sure. Each charge's spin was chosen at a k-point that splits degenerate levels, and in PBEsol unless another came close there, so a higher one may be the true one. Only its likeliest places were calculated, so a lower one may have been missed. Only the nearest neighbours are listed, so longer bonds may be left out. HSE06 often makes so wide a gap too narrow, by a few tenths of an eV or, in the widest, by over 2 eV, so levels may lie further from one edge or both than is given, and one just inside the true gap may be missed. The edges' error also passes into the formation energies of charged states, and of those with a shallow or localised carrier.", "Another form of this crystal is 1 meV per atom lower, so this one may be unstable to a distortion that this supercell can't hold."]}, "run_times": {"this_property": ["Our DFT code, r²SCAN single point (4 atoms, 196 k-points): 5 s on 4 vCPUs (Intel Xeon).", "Our DFT code, HSE06 single point with band energies (4 atoms, 81 k-points, bands at 3 k-points): 22 s on 16 vCPUs (Intel Xeon).", "Our DFT code, r²SCAN single point with band energies (4 atoms, 256 k-points, bands at 4 k-points): 4 s on 4 vCPUs (Intel Xeon).", "Our DFT code, r²SCAN DFPT Γ-point phonons, permittivity and Born charges with their ground state (4 atoms, 196 k-points, 256-point k-mesh for the field's response in a reduced basis, 672-point k-mesh for the sum of the electric susceptibility): 3.6 min on 4 vCPUs (Intel Xeon).", "pydefect, finite-size charge corrections, 15 runs: 2 to 3 s each on 4 vCPUs (Intel Xeon), summing to 31 s.", "Its runs, timed or not, include those on the perfect crystal, and any on an element, but not those behind its hull of competing phases."]}}